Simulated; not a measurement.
{"formula": "Co2FeGe", "space_group": "P4/mmm", "property": "optical response and colour of a metal", "method": {"name": "r²SCAN", "program": "dft", "known_error": "In our tests on 21 metals, its reflectance near 633 nm missed the measured one by 4 percentage points in the median, but by 19 to 28 in copper, TiN and AuAl₂, and in an earlier test by 38 in VN."}, "notes": ["The spectrum is that of independent particles, without local fields or spin–orbit coupling. The free electrons' damping isn't calculated, but taken as 0.1 eV. The transitions between bands are smeared by 0.1 eV, and their lifetimes, which would smooth peaks and dips, are left out.", "A reflectance is a flat surface's at normal incidence, and the colour is that of its mirror reflection in daylight. They and ε are means over polarisations. The film is free-standing and has that mean ε, and the sunlight is AM1.5G. The sphere is far smaller than the wavelength, and a value for a range is a mean over photon energy.", "These are the figures of the magnetic order that is given, and can change much with that order. The plasma energy and colour can be far off if the moments are false.", "The lowest plasmon is taken as the first energy at which ε₁ rises through zero with an ε₂ under 2, or under 5 if that zero is sharp. The strongest peak of energy loss can lie far higher. Over 8 eV ε₁ often grazes zero, so the plasmon can be many eV wide, and another zero could have counted. Its energy hasn't been tested against measurement.", "The remaining notes are on the crystal's structure and ground state.", "r²SCAN puts the magnetic metals Cr, Fe and Co too low in energy beside many of their compounds, so one that has been made can seem unstable, most of all where that element is among its competing phases.", "r²SCAN can give a metal moments that are too large, or that the real one lacks, and can choose the wrong order."], "structure": {"cell": {"a": 2.912, "c": 5.563}, "sites": [["Co", "2g", 0, 0, 0.2454], ["Fe", "1c", 0.5, 0.5, 0], ["Ge", "1d", 0.5, 0.5, 0.5]], "relaxed_in": "r²SCAN", "starting_structure": "a calculated one from the Open Quantum Materials Database"}, "values": {"unscreened_plasma_energy_of_free_electrons_eV": 5.61, "least_unscreened_plasma_energy_over_polarisations_eV": 5.53, "polarisation_of_plasmon_and_onset": "none, as they are those of the mean ε", "lowest_plasmon_eV": 18.28, "interband_onset_eV": null, "reflectance_percent": {"450 nm": 55, "550 nm": 61, "633 nm": 56, "650 nm": 55}, "permittivity_at_633_nm": {"ε1": 8.2, "ε2": 29}, "interband_ε2": {"0.5 eV": 44, "0.75 eV": 32, "1 eV": 18, "1.25 eV": 16, "1.5 eV": 18, "2 eV": 30, "3 eV": 14, "5 eV": 8.1}, "colour_CIELAB": {"L*": 81, "a*": -2, "b*": 4, "C*": 5}, "sunlight_absorbed_by_an_opaque_piece_percent": 41, "daylight_through_a_10_nm_film_percent": 17, "width_of_hyperbolic_range_eV": 0.0, "absorption_of_a_small_sphere_in_water_um2_per_um3": {"400 to 700 nm": 13, "700 to 1350 nm": 6.3}, "mean_interband_ε2_from_800_to_2500_nm": 24}, "ground_state": {"method": "r²SCAN", "program": "dft", "energy_above_hull_meV_per_atom": 115, "magnetic_order": "ferromagnetic"}, "notes_on_the_results": {"notes": ["The free electrons' plasma energy is 5.61 eV (5.7 across c and 5.5 along c). The mean ε₁ first rises through zero at 1.32 eV, but with an ε₂ of 17 that is too damped to count as a plasmon. The lowest zero that is sharp, or has little loss, is the plasmon at 18.28 eV.", "Up to 8 eV, the mean ε₂ of the transitions between bands has local peaks of 45 at 0.5 eV, 31 at 2.0 eV and 11 at 5.7 eV. It is already over 1 at 0.3 eV, the lowest energy that is looked at, so no onset is given. A clear window, in which it stays under 1 just above the plasmon, is looked for only where the plasmon lies under 5 eV.", "At 633 nm, depending on the polarisation, it reflects 57% across c and 54% along c, a contrast of 3 points.", "Between 0.5 and 5 eV, a small sphere of it in water absorbs with its most prominent peak at 1.47 eV, where its cross-section for each volume is 7.4 μm² per μm³ and ε is 1.7 + 17i for the polarisation that absorbs most. By 5 eV that cross-section has risen further, to 52. The sphere's plasmon needs ε₁ near −3.5 and a small ε₂.", "From 4.78 eV to 5.92 eV, ε₁ is negative for one polarisation and positive for another, and that is the widest of several such stretches. But to count as hyperbolic it has to be larger in size than ε₂ in both, and no such range is 0.05 eV wide. Within that stretch it comes nearest at 5.16 eV, where ε is 2.0 + 8.0i across c and −1.1 + 8.4i along c.", "The remaining notes are on the crystal's structure and ground state.", "The crystal lies 115 meV per atom above another structure of this formula, one from the Materials Project in space group Fm-3m."]}, "run_times": {"this_property": ["r²SCAN single point with independent-particle optics (4 atoms, 4,536 k-points, 2,268-point k-mesh for the optics, 68 bands, k·p interpolation between the k-points, spin-polarised): 2.4 min on 4 vCPUs (Intel Xeon)."]}}